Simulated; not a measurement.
{"formula": "Na4In3AsS8", "space_group": "R-3m", "property": "effective masses", "method": {"name": "r²SCAN without spin–orbit coupling or phonons, as the bare bands' conductivity masses, averaged over each edge's carriers at 300 K", "program": "The DFT code and BoltzTraP2 26.3.1", "known_error": "In our tests against HSE06 with spin–orbit coupling, r²SCAN's mean masses were 8% off for the electrons of 12 semiconductors and 13% off for the holes of nine, which were mostly too light."}, "notes": ["A carrier's mass is the harmonic mean over directions.", "The distance to the next band is the least at one k-point, among the states within 0.1 eV of the edge.", "The calculated cell is nearly 4 copies of a smaller one. That folds the bands, so the next band can be the same one, brought from another wavevector.", "The remaining notes are on the crystal's structure and ground state.", "The gap in r²SCAN is typically 20 to 30% too narrow, by our tests."], "values": {"electron_mass_mₑ": 0.45, "electron_masses_by_direction_mₑ": {"in the ab plane": 0.38, "along c": 0.67}, "electron_density_of_states_mass_mₑ": 0.72, "effective_density_of_conduction_states_at_300_K_per_cm3": 1.5e+19, "distance_to_the_next_conduction_band_eV": 0.0, "hole_mass_mₑ": 1.3, "hole_masses_by_direction_mₑ": {"in the ab plane": 0.92, "along c": 5.8}, "hole_density_of_states_mass_mₑ": 4.8, "effective_density_of_valence_states_at_300_K_per_cm3": 2.7e+20, "distance_to_the_next_valence_band_eV": 0.53}, "structure": {"cell": {"a": 7.607, "c": 19.915}, "sites": [["Na", "3a", 0, 0, 0], ["Na", "9e", 0.5, 0, 0], ["In", "9d", 0.5, 0, 0.5], ["As", "3b", 0, 0, 0.5], ["S", "6c", 0, 0, 0.2398], ["S", "18h", 0.1652, 0.8348, 0.5733]], "relaxed_in": "r²SCAN", "starting_structure": "a calculated one from the Alexandria database"}, "ground_state": {"method": "r²SCAN", "program": "dft", "energy_above_hull_meV_per_atom": 35, "magnetic_order": "none"}, "notes_on_the_results": {"notes": ["Two bands meet at the conduction bottom, to within 5 meV."]}, "run_times": {"this_property": ["r²SCAN single point with band energies, 3 runs (16 atoms, 3×3×3 k-mesh): from 9 s (bands at 1 k-point) to 16 s (bands at 28 k-points) on 4 vCPUs (Intel Xeon), summing to 37 s.", "r²SCAN single point with band energies, 4 runs (16 atoms, 3×3×3 k-mesh): from 12 s (bands at 171 k-points) to 30 s (bands at 320 k-points) on 16 vCPUs (Intel Xeon), summing to 80 s.", "BoltzTraP2, band interpolation and Boltzmann transport (16 atoms, 4 bands, 433 irreducible k-points): 15 s on 4 vCPUs (AMD EPYC).", "Together these used 25 vCPU-minutes."]}}